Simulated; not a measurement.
{"formula": "SrGa4O7", "space_group": "Pmn2_1", "property": "relaxed structure and formation energy", "method": {"name": "r²SCAN", "program": "dft", "known_error": "On oxides and halides in our tests, it missed measured formation enthalpies by 0.07 eV per atom and volumes by 1% on average. Its competing phases and elements may have used any of our builds. Put on one zero, their energies agreed within 0.13 meV per atom in nine of ten, but about one magnetic run in fifty ended in another state."}, "notes": ["The hull is built from a list of measured and predicted phases of these elements, in the same method. Most of those were relaxed by a learned potential and then loosely by DFT, which in a few left the potential's cell as it was.", "A label such as Ga1 counts that element's sites, in the structure's order.", "The formation energy is relative to fcc Sr (ferromagnetic in r²SCAN, unlike the real metal; the moments lower that metal by about 8 meV per Sr atom), α-Ga and O₂ molecules.", "The gap in r²SCAN is typically 20 to 30% too narrow, by our tests."], "values": {"formation_energy_eV_per_atom": -2.239, "energy_above_hull_meV_per_atom": 67, "cohesive_energy_eV_per_atom": 4.99, "band_gap_eV": 3.36, "gap_is_direct": true, "least_direct_gap_eV": 3.36, "density_g_per_cm3": 4.69, "volume_Å3_per_atom": 14.13, "magnetic_order": "none", "dimensions_of_bonding": 3, "is_polar": true, "nearest_neighbours_Å": {"Ga–O": 1.81, "Sr–O": 2.37}, "neighbours": {"Sr": "5 O (1 at 2.37, 2 at 2.67 and 2 at 2.77 Å)", "Ga1 and Ga2": "4 O at 1.81 to 1.89 Å [GaO₄ tetrahedron, angles 102 to 129°]", "O1": "2 Ga at 1.81 Å (116° apart) and 1 Sr at 2.37 Å", "O2 and O3": "2 Ga at 1.81 to 1.83 Å (115 to 116° apart) and 1 Sr at 2.67 to 2.77 Å", "O4": "3 Ga (1 at 1.87 and 2 at 1.89 Å)"}, "shortest_distances_of_other_pairs_Å": {"Ga–Ga": 3.07, "Sr–Ga": 3.65}, "lowest_mixture_of_other_formulas": [{"formula": "SrGa12O19", "space_group": "P6_3mc", "share_of_atoms": 0.533, "formation_energy_eV_per_atom": -2.172, "structure_is_from": "the Materials Project"}, {"formula": "SrGa2O4", "space_group": "P2_1/c", "share_of_atoms": 0.467, "formation_energy_eV_per_atom": -2.46, "structure_is_from": "the Materials Project"}], "energy_above_that_mixture_meV_per_atom": 67}, "measured": ["Measured on SrGa4O7 (C2/c): volume 14.11 Å³/atom (diffraction)."], "structure": {"cell": {"a": 13.11, "b": 5.213, "c": 4.961}, "sites": [["Sr", "2a", 0, 0.1319, 0], ["Ga", "4b", 0.1172, 0.6696, 0.4585], ["Ga", "4b", 0.2486, 0.1816, 0.4442], ["O", "2a", 0, 0.8133, 0.3396], ["O", "4b", 0.1253, 0.7394, 0.8201], ["O", "4b", 0.1277, 0.3323, 0.3628], ["O", "4b", 0.2316, 0.8429, 0.317]], "relaxed_in": "r²SCAN", "before_relaxation": {"source": "a calculated one from the Alexandria database", "space_group": "Pmn2_1", "cell": {"a": 13.301, "b": 5.322, "c": 5.063}, "sites": [["Sr", "2a", 0, 0.1184, 0], ["Ga", "4b", 0.1181, 0.6657, 0.4458], ["Ga", "4b", 0.2487, 0.1782, 0.4279], ["O", "2a", 0, 0.7986, 0.3226], ["O", "4b", 0.1254, 0.7499, 0.8003], ["O", "4b", 0.129, 0.3323, 0.3495], ["O", "4b", 0.229, 0.8447, 0.2968]]}}, "notes_on_the_results": {"notes": ["DFT reaches this structure both by itself and after a learned potential has taken the relaxation's first steps. No distortion of lower symmetry was looked for, except any that an order of spins or orbitals brings, so the crystal may be unstable against one.", "Through its 5 O, Sr shares corners with 10 Ga. Through its 4 O, Ga1 shares corners with 3 Sr and 5 Ga (Ga–O–Ga 115 to 116°). Through its 4 O, Ga2 shares corners with 2 Sr and 6 Ga (Ga–O–Ga 112 to 116°).", "Another structure of this formula, a measured one (COD 2002229) in space group C2/c, lies 63 meV per atom below the crystal. That structure has a formation energy of −2.302 eV per atom and 14.2 Å³ per atom, and is listed with 24 atoms in its primitive cell. On its own mesh of k-points, that structure's gap is 3.2 eV in r²SCAN.", "No moments survive from a start with parallel spins.", "The band gap is direct, at Γ."]}, "run_times": {"relaxation_and_ground_state": ["The learned potential PET-MAD, first guess at the structure, which DFT may not use (24 atoms): 16 s on 4 vCPUs (Intel Xeon).", "r²SCAN single point, 2 runs (24 atoms, spin-polarised): 35 s (36 k-points) and 37 s (32 k-points) on 4 vCPUs (AMD EPYC).", "r²SCAN single point (24 atoms, 120 k-points): 13 s on 16 vCPUs (AMD EPYC).", "r²SCAN relaxation (24 atoms, 32 k-points, 6 steps): 16 s on 16 vCPUs (AMD EPYC).", "r²SCAN relaxation (24 atoms, 18 k-points, 6 steps): 46 s on 4 vCPUs (AMD EPYC).", "r²SCAN single point with band energies (24 atoms, 32 k-points, bands at 70 k-points): 30 s on 16 vCPUs (AMD EPYC).", "r²SCAN single point with band energies (24 atoms, 32 k-points, bands at 15 k-points): 32 s on 4 vCPUs (AMD EPYC).", "Together these used 27 vCPU-minutes."]}}